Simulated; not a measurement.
{"formula": "Ba3Fe2Ge4O14", "space_group": "C2", "property": "magnetic ground state among collinear orders", "method": {"name": "r²SCAN+U (U = 2.5 eV on Fe)", "program": "dft", "known_error": "On oxides and halides with a U in our tests, it told rightly whether a magnet has a net moment or is an antiferromagnet in 158 of 184, missed measured ordered moments by 0.3 μB on average, and gave an order to 10 of 11 that really have none. Its competing phases and elements may have used one too. Put on one zero, their energies agreed within 0.13 meV per atom in nine of ten, but about one magnetic run in fifty ended in another state."}, "notes": ["The moments are spins alone, and a site's is that within a sphere whose radius is about 0.4 of its atom's shortest bond.", "A label such as Fe1 counts that element's sites, in the structure's order.", "In our tests on oxides, the gap in r²SCAN with a U missed measured ones by 0.5 eV on average, and was about as often too wide as too narrow."], "caution": "Some of these results are doubtful; see the notes after them.", "values": {"magnetic_order": "ferrimagnetic", "kind_of_order_is_decided_in_this_method": true, "net_moment_μB_per_formula_unit": 0.0, "site_moments_μB": {"Fe1": 3.94, "Fe2": -3.76, "O1": 0.06, "O2": -0.05, "O3": -0.08, "O4": 0.05}, "list_of_orders": [{"order": "the ground state's order (spins opposed in all of the Fe1–Fe2 pairs at 3.28 Å, all at 7.04 Å and all at 8.20 Å)", "energy_meV_per_magnetic_atom": -111}, {"order": "spins opposed in all of the Fe1–Fe2 pairs at 3.28 Å, none at 7.04 Å and half at 8.20 Å", "energy_meV_per_magnetic_atom": -111}, {"order": "spins opposed in all of the Fe1–Fe2 pairs at 3.28 Å, all at 7.04 Å and none at 8.20 Å", "energy_meV_per_magnetic_atom": -111}, {"order": "spins opposed in half of the Fe1–Fe2 pairs at 3.28 Å, half at 7.04 Å and none at 8.20 Å", "energy_meV_per_magnetic_atom": -57}, {"order": "parallel spins", "energy_meV_per_magnetic_atom": 0}]}, "structure": {"cell": {"a": 14.935, "b": 8.477, "c": 5.266, "beta": 90.91}, "sites": [["Ba", "2a", 0, 0, 0], ["Ba", "4c", 0.2066, 0.6417, 0.9925], ["Fe", "2a", 0, 0.4354, 0], ["Fe", "2b", 0, 0.6655, 0.5], ["Ge", "4c", 0.1238, 0.3109, 0.4878], ["Ge", "4c", 0.168, 0.9341, 0.5091], ["O", "4c", 0.055, 0.259, 0.2347], ["O", "4c", 0.0588, 0.5869, 0.2225], ["O", "4c", 0.0866, 0.8173, 0.6517], ["O", "4c", 0.1047, 0.438, 0.737], ["O", "4c", 0.1547, 0.1263, 0.6435], ["O", "4c", 0.1701, 0.9327, 0.1854], ["O", "4c", 0.2286, 0.3714, 0.345]], "relaxed_in": "r²SCAN+U (U = 2.5 eV on Fe)", "starting_structure": "a calculated one from the Materials Project"}, "ground_state": {"method": "r²SCAN+U", "program": "dft", "energy_above_hull_meV_per_atom": 4}, "notes_on_the_results": {"notes": ["By their coarse meshes of k-points, the list's energies can be several meV off.", "Spins are opposed in all of the Fe1–Fe2 pairs at 3.28 Å.", "This is the lowest state found from 17 collinear starts. The list's distances and energies, per Fe, are from rougher runs with fewer k-points, on one structure close to the final one. With the two compared states relaxed and with the full k-points, this state lies 85 meV per Fe below parallel spins. The list leaves out further states, from −0.2 up."]}}